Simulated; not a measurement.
{"formula": "LuBiO3", "space_group": "Pnma", "property": "dielectric response", "method": {"name": "r²SCAN perturbation theory, at 0 K", "program": "dft", "known_error": "In our tests of r²SCAN on salts of Pb or Bi, without spin–orbit coupling, the static permittivity was typically 17% from the measured one and up to 68% (12 crystals), and no electronic permittivity under 10 was compared with a measurement."}, "notes": ["The indices and the reflectance, at normal incidence, hold well below the gap and above the vibrations, and the polarisability is by Clausius and Mossotti's relation. A single permittivity is a mean over directions, and the single index and the reflectance follow from the mean electronic permittivity. The principal indices are listed lowest first, and the birefringence is their spread.", "Tensors have x along a and y in the plane of a and b, and a Born tensor is that of the atom at its site's listed position, with a row for each direction of the field. An element's sites are numbered in the structure's order.", "The listed frequencies are harmonic, at Γ and transverse, with each degenerate set given once. Stability away from Γ wasn't calculated.", "The remaining notes are on the crystal's structure and ground state.", "With spin–orbit coupling a gap in r²SCAN is usually too narrow, so it needn't be nearer the real one than the gap without."], "caution": "Some of these results are doubtful; see the notes after them.", "values": {"static_permittivity": 32.2, "electronic_permittivity": 5.32, "ionic_permittivity": 26.8, "refractive_index": 2.31, "principal_refractive_indices": [2.273, 2.305, 2.338], "birefringence": 0.065, "reflectance_below_the_gap": 0.156, "electronic_polarisability_Å3_per_formula_unit": 10.1, "static_permittivity_tensor": [[26.4, 0, 0], [0, 44.9, 0], [0, 0, 25.2]], "electronic_permittivity_tensor": [[5.17, 0, 0], [0, 5.31, 0], [0, 0, 5.47]], "born_charges_e": [{"site": "Lu", "mean": 3.99, "tensor": [[4.07, -0.13, 0.45], [0.02, 3.87, 0.41], [-0.1, -0.43, 4.03]]}, {"site": "Bi", "mean": 4.29, "tensor": [[4.04, 0, 0.16], [0, 4.33, 0], [0.62, 0, 4.49]]}, {"site": "O1", "mean": -2.72, "tensor": [[-2.09, 0, -0.73], [0, -2.64, 0], [-0.6, 0, -3.43]]}, {"site": "O2", "mean": -2.78, "tensor": [[-3.01, 0.4, -0.08], [0.63, -2.78, 0.18], [-0.14, 0.23, -2.55]]}], "infrared_active_frequencies_cm-1": [61, 66, 75, 103, 117, 126, 144, 156, 162, 164, 168, 187, 197, 200, 239, 242, 324, 350, 375, 391, 394, 408, 426, 487, 517], "permittivity_that_each_adds": [0.0, 0.02, 5.28, 2.06, 0.49, 0.19, 1.12, 0.57, 0.09, 3.59, 0.85, 0.28, 3.13, 3.92, 0.02, 0.47, 2.16, 1.61, 0.0, 0.23, 0.25, 0.07, 0.07, 0.31, 0.05], "other_optical_frequencies_cm-1": [72, 80, 88, 92, 96, 102, 104, 109, 118, 148, 166, 220, 232, 245, 266, 271, 297, 300, 381, 383, 386, 395, 408, 420, 431, 449, 456, 474, 506, 562, 565, 576], "highest_polar_longitudinal_frequency_cm-1": 595}, "structure": {"cell": {"a": 6.122, "b": 8.282, "c": 5.683}, "sites": [["Lu", "4a", 0, 0, 0], ["Bi", "4c", 0.0333, 0.25, 0.4878], ["O", "4c", 0.4538, 0.25, 0.639], ["O", "8d", 0.1828, 0.5635, 0.669]], "relaxed_in": "r²SCAN", "starting_structure": "a calculated one from the Open Quantum Materials Database"}, "ground_state": {"method": "r²SCAN", "program": "dft", "energy_above_hull_meV_per_atom": 36, "magnetic_order": "none"}, "notes_on_the_results": {"notes": ["The k-mesh may be coarse for the vibrations. It wasn't refined further, since a small error in their forces would change the static permittivity by under 4%.", "Of the 26.8 that the ions add to the mean permittivity, 5.28 comes from the vibration at 75 cm⁻¹ (kinetic energy 58% Lu, 26% O and 15% Bi), 3.92 from that at 200 cm⁻¹ (81% O and 15% Lu) and 3.59 from that at 164 cm⁻¹ (51% O and 41% Lu). The polar vibrations' mean frequency, weighted by what each adds and taken over inverse squares, is 128 cm⁻¹.", "The lowest optical vibration's kinetic energy is 67% Bi and 31% Lu, and the highest one's 100% O.", "The structure's symmetry forbids piezoelectricity.", "The remaining notes are on the crystal's structure and ground state.", "Without spin–orbit coupling, a wide gap in r²SCAN of an oxide of Bi is typically within about 10% of the measured edge of absorption."]}, "run_times": {"this_property": ["r²SCAN DFPT Γ-point phonons, permittivity and Born charges with their ground state (20 atoms, 36 k-points, further k-points of its own for the field's response): 74 s on 16 vCPUs (AMD EPYC)."]}}